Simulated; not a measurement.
{"formula": "Cs6MgCl8", "space_group": "Fm-3m", "property": "relaxed structure and formation energy", "method": {"name": "r²SCAN+rVV10", "program": "dft"}, "notes": ["A learned potential took the relaxation's first steps, and DFT finished it. No distortion of lower symmetry was looked for, except any that an order of spins or orbitals brings, so the crystal may be unstable against one.", "The hull is built from a list of measured and predicted phases of these elements, in the same method. Most of those were relaxed by a learned potential and then loosely by DFT, which in a few left the potential's cell as it was.", "A label such as Cl1 counts that element's sites, in the structure's order.", "The formation energy is relative to bcc Cs, hcp Mg and Cl₂ molecules.", "Our list of phases has no other structure of this formula, so none was compared.", "The gap of a halide in r²SCAN+rVV10 is typically 25 to 35% too narrow, by our tests."], "values": {"formation_energy_eV_per_atom": -2.269, "energy_above_hull_meV_per_atom": 76, "cohesive_energy_eV_per_atom": 3.4, "band_gap_eV": 4.66, "gap_is_direct": false, "least_direct_gap_eV": 4.76, "density_g_per_cm3": 2.99, "volume_Å3_per_atom": 40.94, "magnetic_order": "none", "dimensions_of_bonding": 3, "is_polar": false, "nearest_neighbours_Å": {"Mg–Cl": 2.57, "Cs–Cl": 3.37}, "neighbours": {"Cs": "6 Cl (2 at 3.37 and 4 at 3.47 Å)", "Mg": "6 Cl at 2.57 Å [MgCl₆ octahedron]", "Cl1": "6 Cs at 3.37 Å", "Cl2": "1 Mg at 2.57 Å and 4 Cs at 3.47 Å"}, "lowest_mixture_of_other_formulas": [{"formula": "CsCl", "space_group": "Pm-3m", "share_of_atoms": 0.667, "formation_energy_eV_per_atom": -2.341, "structure_is_from": "the Materials Project"}, {"formula": "CsMgCl3", "space_group": "P6_3/mmc", "share_of_atoms": 0.333, "formation_energy_eV_per_atom": -2.352, "structure_is_from": "the Materials Project"}], "energy_above_that_mixture_meV_per_atom": 76}, "structure": {"cell": {"a": 13.493}, "sites": [["Cs", "24d", 0, 0.25, 0.25], ["Mg", "4a", 0, 0, 0], ["Cl", "8c", 0.25, 0.25, 0.25], ["Cl", "24e", 0.1908, 0, 0]], "relaxed_in": "r²SCAN+rVV10", "before_relaxation": {"source": "a calculated one, made by putting other elements into a structure from the Materials Project or the Crystallography Open Database and relaxing it with the learned potential PET-OMat", "space_group": "Fm-3m", "cell": {"a": 13.741}, "sites": [["Cs", "24d", 0, 0.25, 0.25], ["Mg", "4a", 0, 0, 0], ["Cl", "8c", 0.25, 0.25, 0.25], ["Cl", "24e", 0.1903, 0, 0]]}}, "notes_on_the_results": {"notes": ["No moments survive from a start with parallel spins.", "The band gap is indirect, from X to Γ. The least direct gap lies at Γ."], "on_the_method": {"known_error": "On compounds with a large volume per atom in our tests, it missed measured formation enthalpies by 0.06 eV per atom and volumes by 1.7% on average. Its competing phases and elements may have used any of our builds. Put on one zero, their energies agreed within 0.13 meV per atom in nine of ten, but about one magnetic run in fifty ended in another state."}}, "run_times": {"relaxation_and_ground_state": ["The learned potential PET-MAD, first guess at the structure, which DFT may not use (15 atoms): 13 s on 4 vCPUs (AMD EPYC).", "r²SCAN+rVV10 single point (15 atoms, 16 k-points, spin-polarised): 26 s on 4 vCPUs (Intel Xeon).", "r²SCAN+rVV10 relaxation (15 atoms, 16 k-points, 5 steps): 23 s on 4 vCPUs (Intel Xeon).", "r²SCAN+rVV10 relaxation (15 atoms, 4×4×4 k-mesh, 2 steps): 9 s on 16 vCPUs (Intel Xeon).", "r²SCAN+rVV10 single point with band energies (15 atoms, 16 k-points, bands at 22 k-points): 15 s on 16 vCPUs (Intel Xeon).", "r²SCAN+rVV10 single point with band energies, 2 runs (15 atoms, 16 k-points): 16 s (bands at 12 k-points) and 27 s (bands at 15 k-points) on 4 vCPUs (Intel Xeon).", "Together these used 13 vCPU-minutes."]}}